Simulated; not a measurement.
{"title": "HF adding across the Zr–O back bond of (*O)₃ZrF, on α-cristobalite SiO₂(101) with 4.9 single silanols per nm²", "sort": "addition across a back bond", "process": "chemical etching, by neutral molecules or atoms in a vacuum, with no ions, light or solvent", "equation": "(*O)₃ZrF + HF(g) → (*O)₂ZrF₂···*OH", "notation": "A star marks an atom that is bound to the rest of the solid, a dot a dangling bond, and (g) one molecule or atom in the gas.", "surface": "α-cristobalite SiO₂(101) with 4.9 single silanols per nm². Zr took the place of the reacting Si atom. On the reacting Zr atom, F took the place of OH.", "molecules": ["HF, hydrogen fluoride"], "series": [{"series": "A molecule breaks one of a surface atom's bonds (the proton's relay: none; the surface: α-cristobalite SiO₂(101) with 4.9 single silanols per nm²; the site: 1; the bond: to *O (a back bond); the atom's end groups: F; the atom's bonds to the solid: 3; the reacting element: Zr)", "what_changes": "the etchant", "here": "HF"}, {"series": "A molecule breaks one of a surface atom's bonds (the etchant: HF; the surface: α-cristobalite SiO₂(101) with 4.9 single silanols per nm²; the site: 1; the bond: to *O (a back bond); the atom's end groups: F; the atom's bonds to the solid: 3; the reacting element: Zr)", "what_changes": "the proton's relay", "here": "none"}, {"series": "A molecule breaks one of a surface atom's bonds (the etchant: HF; the proton's relay: none; the surface: α-cristobalite SiO₂(101) with 4.9 single silanols per nm²; the site: 1; the bond: to *O (a back bond); the atom's end groups: F; the atom's bonds to the solid: 3)", "what_changes": "the reacting element", "here": "Zr"}, {"series": "A molecule breaks one of a surface atom's bonds (the etchant: HF; the proton's relay: none; the surface: α-cristobalite SiO₂(101) with 4.9 single silanols per nm²; the site: 1; the atom's end groups at first: F; the reacting element: Zr; the kind of bond: one to the solid; the earlier steps' gas: HF)", "what_changes": "the number of earlier steps on that atom", "here": "0, (*O)₃ZrF, bond to *O (a back bond)"}], "method": {"slab": "The slab was cut from the bulk crystal, with two sheets of tetrahedra. Its lowest layers are held at the bulk's places, and their cut bonds are capped with H. Its top was annealed with the learned potential PET-MAD-S 1.6, and r²SCAN+rVV10 then chose among several forms. For this record DFT relaxed all but the 40 held atoms of the slab's 111 (ZrSi₃₁H₁₅O₆₃F), in a periodic cell of 12.86 by 12.86 Å at 99° (1.63 nm²) that is 25 Å high. The cell's sides and the held atoms' places were set beforehand, with our DFT code, another plane-wave PAW code.", "dft": "Plane-wave PAW DFT in VASP 6.6.1, with a cutoff of 500 eV, the Γ point alone, Gaussian smearing of 0.01 eV and a dipole correction. Each gas is one molecule in a box, at the same cutoff. The PAW datasets are VASP's F_GW_new, H_GW, O_GW_new, Si and Zr_sv_GW, whose projectors are applied in real space on slabs. Structures were converged on r²SCAN+rVV10's own forces, to 0.03 eV/Å unless a doubt says otherwise, by our optimiser, in which a learned potential only chooses the next point. Each energy is then a single point from a fresh start, with its total moment held at a whole number. Where a closed shell on a slab had orbitals that polarise easily, or a narrow gap, a start with opposed moments was tried too, and a triplet if that won, if the gap was narrow or, in r²SCAN+rVV10, if one atom had filled and empty levels close together. A molecule with a small gap was tried at other total moments. Other methods began from r²SCAN+rVV10's moments, and on a slab kept an open shell's total. The lowest state is given, and that search can miss a lower one. The values in HSE06-D3(BJ), rev-vdW-DF2 and RPBE are such single points on r²SCAN+rVV10's structures, and not those methods' own minima or saddles. RPBE has no dispersion term, so can put a state that dispersion binds, as it does a large adsorbed molecule, far too high. Short launches in RPBE start each run, seed its spins, and print the charges of r²SCAN+rVV10's orbitals, which they then hold still. Their energies and forces, of which VASP can warn, aren't used. HSE06's exact exchange is on VASP's coarser grid (PRECFOCK = Fast), which by an estimate puts about 1% of such cases off by 0.02 to 0.05 eV, or over 10% of a small value.", "search": "Paths were searched with the potential PET-MAD (PET-MAD-S 1.6, learned from r²SCAN without spin), with D3(BJ) added. From 3 choices of reacting atoms it relaxed 169 poses with the bonds half made, tried to climb from 19 of them to saddles, and drove the bonds from 16 other starts, and found 19 paths, repeats included. 8 of the lowest paths were then tried in DFT. The record gives one that runs downhill from the gas if there is one, and otherwise the lowest, preferring those without side reactions. Each saddle has a negative curvature in DFT, and was followed down on both sides. A lower path, or another reaction altogether, may exist. Any barrier between the gas and the path's start wasn't searched for in DFT. Beside those counts, a second search from 31 new starts, with another learned potential, offered DFT two further paths. The path that is given came from it. The lowest product was also sought by a second search, from new starts. Adsorbed forms were then sought again, by 114 relaxations on PET-MAD, this time also keeping those in which a proton passes to a base. DFT relaxed none of the new forms.", "clusters": "A value “on a cluster” is the slab's in HSE06-D3(BJ), plus the named method's less HSE06-D3(BJ)'s on H6F2O3SiZr, which is cut from each structure around the reacting atoms, with H on its 5 cut bonds. A gas is its own cluster. Those runs are PySCF's, all-electron and scalar-relativistic (X2C), with density fitting and no counterpoise correction. The functionals are in x2c-TZVPPall with added diffuse functions, and the VV10 and rVV10 terms are evaluated on densities that were converged without them. CCSD(T) is on restricted Hartree–Fock orbitals in x2c-TZVPPall, with a frozen core, and without the empty natural orbitals that MP2 and HSE06 hardly fill. MP2 adds those orbitals and the step to x2c-QZVPPall with diffuse functions, without extrapolating. Whatever the cluster leaves out, such as most of a molecule's binding by dispersion, stays the hybrid's. As a test of the cut, the change from r²SCAN+rVV10 to HSE06-D3(BJ) in the barrier differs by 0.02 eV between cluster and slab, or 6% of that value. In six steps of deposition, ωB97M-V's values on a cluster lay a mean 0.07 eV (6%) from its values on the whole slab in our DFT code, mostly binding more, and 0.19 eV (25%) for one adsorption.", "zero_point_terms": "They are harmonic, from the vibrations of 8 atoms at and around the reacting bonds, with all the others held. DFT's are from central differences of 0.03 Å, which soften the turning of an X–H, so that a free H₂'s or HF's reads up to about 200i cm⁻¹. "}, "known_errors": ["Where 17 saddles from the same search were set against experiments, mostly for small molecules on silicon and metals, r²SCAN+rVV10's energy from the gas was off by 0.38 eV on average (70% of their mean size), and too low in 16. Against seven measured activation energies of eliminations from silanes, halodisilanes and germanes in the gas, r²SCAN+rVV10 with zero-point terms was off by 0.18 eV on average (8%), and missed our mark on the changes between like reactions (0.28 eV off, or about 100% of their mean size). On those molecules ωB97M-V (7%) and CCSD(T) (5%) met our marks. The highest step of one atom's removal didn't predict the measured activation energies of eight whole etches of Si and SiO₂, and missed our mark. Three of those, all by halogens or their atoms, had a stage for which no path to a stable product was found, and the other five were off by 0.8 eV on average (about 80%). These checks, and any counts of repeated searches, are from calculations in our DFT code, another code. The quickest 26 of 28 steps that were searched afresh in both codes had the same sort of outcome, though in one a search found only a part of the path. Their r²SCAN+rVV10 barriers and other energies differed by a mean 0.018 eV (under 2%), and by at most 0.05 eV but for two reaction energies (0.13 and 0.28 eV), whose searches probably found different products. The other 2 weren't compared.", "In a random 44 steps with a whole barrier, a harder search from another seed moved that by a mean 0.04 eV (3%), and lowered no highest saddle by over 0.05 eV, but in two it found only a barrier 0.3 or 0.5 eV (5 or 48%) higher. Of eight with a partial or stray path, it lowered one by 1.05 eV (75% of those barriers' mean). Of 11 with no barrier, it gave a saddle in one. ", "Energies are electronic ones, extrapolated to no smearing, with no zero-point, thermal or entropy terms and no spin–orbit coupling. They hold for this slab and coverage, and the slab's size wasn't varied for this case.", "A lower adsorbed form may still lie nearby. "], "doubts": ["Some of these results are doubtful; see the notes after them."], "reacting_bonds": {"mechanism_searched": "The reacting Zr atom gains F, and its O gains H. The learned potential found no product in which those two stay apart, so they may keep a dative bond (···).", "site_and_mechanism": "directly", "bonds_to_form": ["Zr81–F112", "O85–H113"], "bonds_to_break": ["F112–H113"], "bonds_free_to_break_or_stay": ["Zr81–O85"]}, "outcome": "One saddle was found on the path.", "values": [{"quantity": "barrier", "definition": "The energy of the saddle less that of the adsorbed complex. The path itself starts 0.38 eV above the latter, and no barrier between those two was calculated.", "eV": {"r²SCAN+rVV10": 0.38, "CCSD(T) on a cluster": 0.48, "HSE06-D3(BJ)": 0.38, "rev-vdW-DF2": 0.38, "RPBE": 0.32, "ωB97M-V on a cluster": 0.47}, "agreement": "The slab's 3 methods with dispersion span 0.00 eV, or 0% of r²SCAN+rVV10's value.", "zero_point_term_to_add_eV": {"r²SCAN+rVV10": -0.03}}, {"quantity": "saddle's energy from the gas", "definition": "The energy of the saddle less that of the reactants apart. It's negative where the saddle lies below the gas's level.", "eV": {"r²SCAN+rVV10": -0.54, "CCSD(T) on a cluster": -0.34, "HSE06-D3(BJ)": -0.37, "rev-vdW-DF2": -0.43, "RPBE": -0.02, "ωB97M-V on a cluster": -0.38}, "agreement": "The slab's 3 methods with dispersion agree on the sign, and span 0.17 eV, or 31% of r²SCAN+rVV10's value.", "zero_point_term_to_add_eV": {"r²SCAN+rVV10": 0.03}}, {"quantity": "reverse barrier", "definition": "The energy of the saddle less that of the path's end.", "eV": {"r²SCAN+rVV10": 0.41, "CCSD(T) on a cluster": 0.46, "HSE06-D3(BJ)": 0.41, "rev-vdW-DF2": 0.36, "RPBE": 0.37, "ωB97M-V on a cluster": 0.48}, "agreement": "The slab's 3 methods with dispersion span 0.05 eV, or 12% of r²SCAN+rVV10's value.", "zero_point_term_to_add_eV": {"r²SCAN+rVV10": -0.09}}, {"quantity": "adsorption energy", "definition": "The energy of the adsorbed complex less that of the reactants apart. It's negative where the gas binds, before it reacts. Only places near the reacting sites were searched.", "eV": {"r²SCAN+rVV10": -0.92, "CCSD(T) on a cluster": -0.82, "HSE06-D3(BJ)": -0.75, "rev-vdW-DF2": -0.81, "RPBE": -0.34, "ωB97M-V on a cluster": -0.86}, "agreement": "The slab's 3 methods with dispersion agree on the sign, and span 0.17 eV, or 18% of r²SCAN+rVV10's value. RPBE, without dispersion, has the same sign as r²SCAN+rVV10.", "zero_point_term_to_add_eV": {"r²SCAN+rVV10": 0.05}}, {"quantity": "reaction energy", "definition": "The energy of the path's end less that of the reactants apart. It's negative where the step releases energy. The product is the minimum in which this path ends, and may not be the lowest.", "eV": {"r²SCAN+rVV10": -0.95, "CCSD(T) on a cluster": -0.8, "HSE06-D3(BJ)": -0.78, "rev-vdW-DF2": -0.79, "RPBE": -0.39, "ωB97M-V on a cluster": -0.86}, "agreement": "The slab's 3 methods with dispersion agree on the sign, and span 0.17 eV, or 18% of r²SCAN+rVV10's value. RPBE, without dispersion, has the same sign as r²SCAN+rVV10.", "zero_point_term_to_add_eV": {"r²SCAN+rVV10": 0.11}}, {"quantity": "reaction energy to the lowest product found", "definition": "The same equation's energy, to the lowest product of a separate search over sites and conformers, which a learned potential proposed and DFT relaxed. No path to that product was calculated. This case's series take this value. Its route or site: directly. In it O57 is bonded to H113, Si53 and Zr81; Zr81 is bonded to F111, O78, O85, F112 and O57; F112 is bonded to Zr81; H113 is bonded to O57.", "eV": {"r²SCAN+rVV10": -1.39, "HSE06-D3(BJ)": -1.24, "rev-vdW-DF2": -1.26, "RPBE": -0.92}, "agreement": "The slab's 3 methods with dispersion agree on the sign, and span 0.15 eV, or 11% of r²SCAN+rVV10's value. RPBE, without dispersion, has the same sign as r²SCAN+rVV10."}], "rate_constants": {"about": "log₁₀ of rates in s⁻¹ over one saddle at one site, by harmonic transition-state theory. Each takes its method's energies, and r²SCAN+rVV10's quantum vibrations of the atoms that the zero-point terms cover, with those under 50 cm⁻¹ raised to that. The spread is that of the methods with dispersion. It isn't the whole error, since tunnelling, other paths, anharmonic motion and the other atoms' entropy are left out. None is given where a barrier is too low for the theory, or from a molecule that the method binds by under 3kT. They haven't been checked against measurements, and aren't rates of growth or etching.", "tables": [{"of": "From the gas over the saddle. It's for a free site and an ideal gas at 1 Torr, and holds while adsorbed molecules mostly desorb again. None is given where they would mostly fill the site.", "rates": [{"celsius": 600, "log10_per_second": {"r²SCAN+rVV10": null, "CCSD(T) on a cluster": 4.4, "HSE06-D3(BJ)": 4.6, "rev-vdW-DF2": null, "RPBE": 2.6, "ωB97M-V on a cluster": 4.7}}]}, {"of": "From the adsorbed complex over the saddle. The molecule can desorb instead, so this doesn't rank gases by how readily they react.", "rates": [{"celsius": 25, "log10_per_second": {"r²SCAN+rVV10": 6.8, "CCSD(T) on a cluster": 5.1, "HSE06-D3(BJ)": 6.8, "rev-vdW-DF2": 6.8, "RPBE": 7.9, "ωB97M-V on a cluster": 5.2}, "spread_in_decades": 1.7}, {"celsius": 250, "log10_per_second": {"r²SCAN+rVV10": 9.5, "CCSD(T) on a cluster": 8.5, "HSE06-D3(BJ)": 9.5, "rev-vdW-DF2": 9.5, "RPBE": 10.1, "ωB97M-V on a cluster": 8.6}, "spread_in_decades": 1.0}, {"celsius": 600, "log10_per_second": {"r²SCAN+rVV10": 10.9, "CCSD(T) on a cluster": 10.4, "HSE06-D3(BJ)": 10.9, "rev-vdW-DF2": 10.9, "RPBE": 11.3, "ωB97M-V on a cluster": 10.4}, "spread_in_decades": 0.5}]}, {"of": "Backwards from the path's end over the saddle.", "rates": [{"celsius": 25, "log10_per_second": {"r²SCAN+rVV10": 7.2, "CCSD(T) on a cluster": 6.3, "HSE06-D3(BJ)": 7.2, "rev-vdW-DF2": 8.0, "RPBE": 7.9, "ωB97M-V on a cluster": 6.0}, "spread_in_decades": 2.0}, {"celsius": 250, "log10_per_second": {"r²SCAN+rVV10": 9.6, "CCSD(T) on a cluster": 9.1, "HSE06-D3(BJ)": 9.6, "rev-vdW-DF2": 10.1, "RPBE": 10.0, "ωB97M-V on a cluster": 8.9}, "spread_in_decades": 1.2}, {"celsius": 600, "log10_per_second": {"r²SCAN+rVV10": 10.9, "CCSD(T) on a cluster": 10.6, "HSE06-D3(BJ)": 10.9, "rev-vdW-DF2": 11.2, "RPBE": 11.1, "ωB97M-V on a cluster": 10.5}, "spread_in_decades": 0.7}]}]}, "notes": ["In the potential, 6 of the 19 paths that were found reached the product with no saddle."], "states": {"about": "All of these are r²SCAN+rVV10's, unless a key names another method. An atom's number is its place in the cell, and a bonded neighbour is any atom within about 1.3 times the sum of the covalent radii, which at a saddle can be a mere contact. Energies count from the surface before the step, with any arriving gas far away. An imaginary wavenumber is from DFT's curvature along a direction that the optimiser's model gave, so its size is roughly a lower limit. Stiff vibrations are the harmonic ones above 1300 cm⁻¹, of the atoms around the reacting bonds alone. A slab's gap and edges are those of the whole thin slab at its k-points, surface states and underside included, so they aren't the material's own. Where a molecule has no bound empty level, its LUMO is a state of its box. The dipole is the whole cell's, and is positive where its positive end is on top. Bader's charges are from VASP's smooth valence density, in basins that critic2 found, and in tests lay up to 0.23 e from those of our DFT code (about 6% of Si's, and 10% of H's). ", "in_order": [{"state": "the surface before the step", "is": "a minimum", "lengths_Å": {"Zr81–O85": 1.94}, "bonded_neighbours_Å": {"Zr81": "F111 1.92, O85 1.94, O78 1.95, O57 1.95", "O85": "Si61 1.61, Zr81 1.94"}, "bader_charges_e": {"Zr81": 2.67, "O85": -1.45}, "gap_eV": {"r²SCAN+rVV10": 6.46, "HSE06-D3(BJ)": 7.64}, "band_edges_from_the_vacuum_eV": {"r²SCAN+rVV10": {"highest_filled": -8.23, "lowest_empty": -1.77}, "HSE06-D3(BJ)": {"highest_filled": -9.11, "lowest_empty": -1.47}}, "dipole_e_Å": -0.03, "angles_deg": {"Zr81–O85–Si61": 144}}, {"state": "the arriving gas", "is": "a molecule of HF", "lengths_Å": {"F112–H113": 0.92}, "stiff_vibrations_per_cm": [4055], "bonded_neighbours_Å": {"F112": "H113 0.92", "H113": "F112 0.92"}, "bader_charges_e": {"F112": -0.77, "H113": 0.77}, "homo_lumo_gap_eV": {"r²SCAN+rVV10": 9.72, "HSE06-D3(BJ)": 10.73}}, {"state": "the adsorbed complex", "is": "a minimum off the path, the lowest that was found with the gas whole, which may lie at another site", "energy_eV": -0.92, "lengths_Å": {"F112–H113": 1.06, "F112–Zr81": 2.22, "H113–O97": 1.31}, "stiff_vibrations_per_cm": [1832], "bonded_neighbours_Å": {"Zr81": "F111 1.94, F112 2.22, O85 1.95, O78 1.95, O57 2.04", "O97": "H101 0.98, Si73 1.68", "F112": "H113 1.06, Zr81 2.22", "H113": "F112 1.06"}, "bader_charges_e": {"Zr81": 2.73, "O97": -1.45, "F112": -0.79, "H113": 0.74, "sum over the atoms from the gas": -0.05}, "gap_eV": {"r²SCAN+rVV10": 6.47, "HSE06-D3(BJ)": 7.5}, "dipole_e_Å": -0.06}, {"state": "the path's start", "is": "a minimum", "energy_eV": -0.54, "lengths_Å": {"Zr81–F112": 2.35, "O85–H113": 1.6, "F112–H113": 0.98, "Zr81–O85": 2.04}}, {"state": "the saddle", "is": "a saddle", "energy_eV": -0.54, "lengths_Å": {"Zr81–F112": 2.25, "O85–H113": 1.35, "F112–H113": 1.06, "Zr81–O85": 2.09}, "angles_deg": {"H113–F112–Zr81": 77, "O85–Zr81–F112": 63, "F112–H113–O85": 141, "Zr81–O85–H113": 79}, "stiff_vibrations_per_cm": [2038], "bonded_neighbours_Å": {"Zr81": "O57 1.93, O78 1.94, O85 2.09, F111 1.95, F112 2.25", "O85": "Si61 1.62, Zr81 2.09", "F112": "H113 1.06, Zr81 2.25", "H113": "F112 1.06"}, "bader_charges_e": {"Zr81": 2.7, "O85": -1.48, "F112": -0.77, "H113": 0.72, "sum over the atoms from the gas": -0.05}, "gap_eV": {"r²SCAN+rVV10": 6.1, "HSE06-D3(BJ)": 7.35}, "dipole_e_Å": -0.16}, {"state": "the path's end", "is": "a minimum", "energy_eV": -0.95, "lengths_Å": {"Zr81–F112": 1.97, "O85–H113": 0.98, "F112–H113": 1.86, "Zr81–O85": 2.3}, "stiff_vibrations_per_cm": [3590], "bonded_neighbours_Å": {"Zr81": "F111 1.94, F112 1.97, O57 1.95, O78 1.97, O85 2.30", "O85": "H113 0.98, Si61 1.66, Zr81 2.30", "F112": "Zr81 1.97", "H113": "O85 0.98"}, "bader_charges_e": {"Zr81": 2.72, "O85": -1.53, "F112": -0.73, "H113": 0.75, "sum over the atoms from the gas": 0.02}, "gap_eV": {"r²SCAN+rVV10": 6.12, "HSE06-D3(BJ)": 7.41}, "dipole_e_Å": -0.22}]}, "structures": {"about": "Positions in Å of the reacting groups and the atoms that hold them, with the vacuum along +z. The minima and saddles are r²SCAN+rVV10's. The slab is periodic in its plane, so two bonded atoms may be printed a cell apart.", "the path's start": "O57 5.11 10.87 11.70; Si61 7.45 14.14 11.85; O78 3.47 13.19 12.45; Zr81 4.93 12.12 13.15; O85 6.47 13.45 12.94; F111 3.93 11.35 14.64; F112 6.62 11.96 14.78; H113 7.00 12.66 14.23", "the saddle": "O57 5.11 10.86 11.69; Si61 7.46 14.14 11.84; O78 3.47 13.17 12.47; Zr81 4.90 12.08 13.17; O85 6.46 13.45 12.92; F111 3.86 11.21 14.57; F112 6.41 12.24 14.84; H113 6.78 12.93 14.12", "the path's end": "O57 5.16 10.86 11.75; Si61 7.50 14.15 11.79; O78 3.48 13.16 12.52; Zr81 4.79 11.93 13.33; O85 6.47 13.44 12.87; F111 3.56 10.88 14.41; F112 5.89 12.25 14.93; H113 6.82 13.38 13.78"}, "notes_on_the_results": {"doubts": ["Another proposed path, which might be lower, came to nothing in DFT. The path has a hump, at which no saddle was found."]}, "run_times": ["search for the lowest product with the learned potential PET-MAD and D3(BJ), 2 runs (113 atoms): 355 to 464 s each on 16 vCPUs (AMD EPYC).", "search for the step's paths with the learned potential PET-MAD and D3(BJ) (113 atoms): 2,025 s on 16 vCPUs (AMD EPYC).", "starts for a second search with the learned potential PET-MAD and D3(BJ) (113 atoms): 496 s on 8 vCPUs (AMD EPYC).", "searches for saddles and their ends with a learned potential, and not DFT (113 atoms): 48 s on one shared H100.", "single points on a second search's paths with the learned potential PET-MAD and D3(BJ) (113 atoms): 120 s on 4 vCPUs (AMD EPYC).", "first guesses at the step's saddles with the learned potential PET-MAD and D3(BJ) (113 atoms): 456 s on 16 vCPUs (AMD EPYC).", "relaxations with a learned potential, and not DFT (113 atoms): 49 s on one shared H100.", "checks of the proposed structures with the learned potential PET-MAD and D3(BJ) (113 atoms): 29 s on 8 vCPUs (AMD EPYC).", "search for adsorbed complexes with the learned potential PET-MAD and D3(BJ) (113 atoms): 768 s on 16 vCPUs (AMD EPYC).", "single points of a molecule or a capped cluster in HSE06-D3(BJ), ωB97M-V, r²SCAN+rVV10, in a triple-zeta basis, in PySCF, 5 runs (2 to 13 atoms): 10 to 110 s each on 8 vCPUs (AMD EPYC, Intel Xeon).", "CCSD(T) of a molecule or a capped cluster in a triple-zeta basis, with MP2 in a quadruple-zeta one, in PySCF, 4 runs (11 to 13 atoms): 227 to 536 s each on 16 vCPUs (AMD EPYC).", "CCSD(T) of a molecule or a capped cluster in a triple-zeta basis, with MP2 in a quadruple-zeta one, in PySCF (2 atoms): 10 s on 8 vCPUs (AMD EPYC)."]}